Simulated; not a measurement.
{"formula": "C12H12CoN8O2", "space_group": "P2_1/c", "property": "Bader charges", "method": {"name": "r²SCAN+rVV10, with Bader's analysis of the density", "program": "our DFT code", "known_error": "In our tests on over 100 crystals, our DFT code's and VASP's mean charges of an element differed by 0.01 e in the median, and by about 0.3 e at most, in perchlorates, where our DFT code's match a calculation with all the electrons."}, "notes": ["Sites are numbered by element in the order of the structure's list, and are given only where an element's atoms differ by 0.05 e or more.", "A Bader charge is not an oxidation state: in a salt it's usually smaller, and in an alloy it also counts how the atoms share the space.", "Our own script averages the atoms' charges, and gives any maximum of the density on a bond between two like atoms of a non-metal or metalloid to those atoms.", "The remaining notes are on the crystal's structure and ground state.", "r²SCAN makes azides too stable beside N₂. So an azide can seem stable though the real one would release energy by giving off N₂.", "Without a U, the gap in r²SCAN+rVV10 of a compound with moments on an open d shell can be several times too narrow.", "r²SCAN+rVV10 can choose the wrong magnetic order, or give one to a crystal that really has none."], "caution": "The crystal's structure or ground state is in some doubt; see the notes after the results.", "values": {"mean_charges_e": {"Co": 1.36, "C": 0.25, "O": -1.18, "N": -0.52, "H": 0.17}, "charges_of_unlike_sites_e": {"C1": 0.52, "C2": 0.53, "C3": -0.03, "C4": -0.02, "C5": -0.03, "C6": 0.56, "N1": -0.22, "N2": -0.21, "N3": -0.31, "N4": -1.33, "H1": 0.12, "H2": 0.08, "H3": 0.11, "H4": 0.61, "H5": 0.09, "H6": 0.04}, "mean_basin_volumes_Å3": {"Co": 9.3, "C": 9.7, "O": 15.4, "N": 13.2, "H": 5.1}}, "structure": {"cell": {"a": 10.765, "b": 6.532, "c": 9.721, "beta": 109.25}, "sites": [["Co", "2a", 0, 0, 0], ["C", "4e", 0.1989, 0.1504, 0.6211], ["C", "4e", 0.2581, 0.0548, 0.2538], ["C", "4e", 0.3076, 0.0472, 0.7128], ["C", "4e", 0.3658, 0.1483, 0.3527], ["C", "4e", 0.3944, 0.1488, 0.8316], ["C", "4e", 0.4845, 0.5485, 0.5655], ["O", "4e", 0.3871, 0.7016, 0.5166], ["N", "4e", 0.0167, 0.7351, 0.6554], ["N", "4e", 0.0627, 0.7227, 0.2781], ["N", "4e", 0.1103, 0.6759, 0.402], ["N", "4e", 0.1742, 0.1516, 0.1389], ["H", "4e", 0.1299, 0.0733, 0.5285], ["H", "4e", 0.24, 0.6054, 0.7664], ["H", "4e", 0.3256, 0.6089, 0.1867], ["H", "4e", 0.2987, 0.6438, 0.4772], ["H", "4e", 0.4263, 0.0593, 0.4433], ["H", "4e", 0.4531, 0.0758, 0.1226]], "relaxed_in": "r²SCAN+rVV10", "starting_structure": "a measured one from the Crystallography Open Database"}, "ground_state": {"method": "r²SCAN+rVV10", "program": "our DFT code", "energy_above_hull_meV_per_atom": 294, "magnetic_order": "antiferromagnetic"}, "notes_on_the_results": {"notes": ["The remaining notes are on the crystal's structure and ground state.", "Its volume ends 6% smaller than in the measured structure from which it began."]}, "run_times": {"this_property": ["Our DFT code, r²SCAN+rVV10 single point with Bader charges (70 atoms, 60 k-points, spin-polarised): 3.6 min on 16 vCPUs (AMD EPYC)."]}}